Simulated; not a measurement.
{"formula": "Li7NpS6", "space_group": "R3", "property": "Mössbauer parameters", "of": {"nucleus": "237Np"}, "method": {"name": "r²SCAN", "program": "dft", "known_error": "In our tests its isomer shifts missed 6 measured ones by 6 mm/s on average, of a range of 92."}, "notes": ["The parameters are for atoms at rest. They are calculated with harder PAW data than usual. Velocities are for the γ ray of 59.54 keV. The coupling is eQVzz, for the ground level's tabulated quadrupole moment Q of +3886 mb (Stone, IAEA, INDC(NDS)-0833, 2021).", "The isomer shift is against NpAl₂, from the density at the nucleus by a straight line that is fitted to the measured shifts of 6 sites. So few sites, of which only one is in a metal, make the known error itself unsure. The one of Np(VI) was missed by 16 mm/s when it was left out of the fit. We haven't compared this nucleus's calculated couplings with measured ones.", "Spin–orbit coupling is left out, which can move the gradients at and beside Np. In our tests it moved some heavy elements' by next to nothing, and Bi's in Bi₂Se₃ by over half.", "The gradients are those of the magnetic state, whose order, uneven filling of the orbitals or slight distortion can give a site a gradient or an asymmetry that the structure's symmetry forbids.", "The remaining notes are on the crystal's structure and ground state.", "A partly filled 5f shell has several states in r²SCAN, and a calculation can end in one that is up to 0.1 eV per atom above the lowest, with another gap and another ranking of the magnetic orders.", "The ground state's moments on neptunium are the spins alone, without the orbital moments that spin–orbit coupling brings. The real moments on neptunium, and their order, may be quite different, or they may vanish.", "r²SCAN puts the filled 5f levels of neptunium too high and the empty ones too low, so the real gap may be much wider than r²SCAN's.", "With spin–orbit coupling a gap in r²SCAN is usually too narrow, so it needn't be nearer the real one than the gap without.", "r²SCAN can choose the wrong magnetic order, or give one to a crystal that really has none."], "caution": "The crystal's structure or ground state is in some doubt; see the notes after the results.", "structure": {"cell": {"a": 6.924, "c": 18.741}, "sites": [["Li", "3a", 0, 0, 0], ["Li", "9b", 0.0049, 0.7096, 0.5545], ["Li", "9b", 0.0091, 0.3691, 0.458], ["Np", "3a", 0, 0, 0.3396], ["S", "9b", 0.034, 0.6766, 0.0886], ["S", "9b", 0.0401, 0.3428, 0.9243]], "relaxed_in": "r²SCAN", "starting_structure": "a calculated one from the Alexandria database"}, "values": {"sites": {"Np": {"isomer_shift_mm_per_s": -21, "quadrupole_coupling_mm_per_s": null}}}, "ground_state": {"method": "r²SCAN", "program": "dft", "energy_above_hull_meV_per_atom": 58, "magnetic_order": "ferromagnetic", "kind_of_order_is_decided_in_this_method": false}, "notes_on_the_results": {"notes": ["At Np the calculation gives a quadrupole coupling eQVzz of +2.64 mm/s, from Vzz = +1.35 along c and η = 0, with Vzz in 10²¹ V/m².", "No quadrupole coupling is given as a value, since the f shell may be partly filled, and this calculation can't be relied on for which of its orbitals are filled.", "No hyperfine field is given, since at Np it usually comes mostly from the 5f electrons' orbital moment, which needs spin–orbit coupling.", "The remaining notes are on the crystal's structure and ground state.", "The magnetic order is undecided, since the lowest states are too close to rank with confidence.", "The gap depends on the order: in r²SCAN and on the same k-points, another state, with opposed spins and no net moment, has a gap that is 0.06 eV wider."]}, "run_times": {"this_property": ["r²SCAN single point with electric field gradients (14 atoms, 200 k-points, spin-polarised, 800 eV cutoff): 79 s on 16 vCPUs (Intel Xeon)."]}}